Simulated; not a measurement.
{"formula": "Ni2RhTe6", "space_group": "P-31m", "property": "one free layer's structure and bands, and the energy to peel it off the crystal", "method": {"name": "r²SCAN+rVV10", "program": "dft", "known_error": "In our tests its exfoliation energies lay within the wide scatter of measurements for three crystals and 35% under the one measurement for a fourth, and of gapless layers only graphene has been compared, whose work function it put 0.3 eV too low."}, "notes": ["Energies are for each Å² that the layer has in the crystal.", "The layer's values leave out spin–orbit coupling.", "The shortest contact between the crystal's layers is Te–Te.", "The layer was relaxed with about 14 Å of vacuum between its images, keeping its symmetry, and wasn't tested for distortions or unstable vibrations. Its cell is converged to about 0.3% by its stress, with any steps made between relaxations in fixed cells.", "The space group and the ground state are the bulk crystal's, as are the sizes of the errors in the later notes, though their warnings about the method hold for the layer too."], "caution": "Some of these results are doubtful; see the notes after them.", "structure": {"free_layer": {"layer_group_in_its_standard_setting": "p-31m", "cell": {"a": 6.496, "b": 6.496, "gamma": 120.0}, "columns": ["element", "x", "y", "height_Å"], "atoms": [["Ni", 0.3333, 0.6667, 0.0], ["Ni", 0.6667, 0.3333, 0.0], ["Rh", 0.0, 0.0, 0.0], ["Te", 0.0, 0.3454, -1.404], ["Te", 0.3454, 0.0, -1.404], ["Te", 0.6546, 0.6546, -1.404], ["Te", 0.0, 0.6546, 1.404], ["Te", 0.3454, 0.3454, 1.404], ["Te", 0.6546, 0.0, 1.404]], "relaxed_in": "r²SCAN+rVV10"}, "bulk_crystal": {"cell": {"a": 6.748, "c": 5.298}, "sites": [["Ni", "2c", "1/3", "2/3", 0], ["Rh", "1a", 0, 0, 0], ["Te", "6k", 0.3398, 0, 0.2454]], "relaxed_in": "r²SCAN+rVV10", "starting_structure": "a calculated one from the Alexandria database"}}, "values": {"exfoliation_energy_meV_per_Å2": 34.3, "exfoliation_energy_meV_per_atom": 150, "exfoliation_energy_from_a_better_stacking_meV_per_Å2": 34.8, "layer_band_gap_eV": 0.0, "layer_states_at_fermi_level_per_eV_per_atom": 0.18, "layer_work_function_eV": 4.94, "layer_magnetic_order": "none", "layer_thickness_between_outermost_nuclei_Å": 2.81, "layer_strain_when_freed_percent": -3.7, "layer_spacing_in_the_crystal_Å": 5.3, "shortest_contact_between_layers_Å": 3.46}, "ground_state": {"method": "r²SCAN+rVV10", "program": "dft", "energy_above_hull_meV_per_atom": 0, "magnetic_order": "none"}, "notes_on_the_results": {"notes": ["By an estimate from runs of rigid layers, the crystal would gain 0.5 meV/Å² by sliding its layers to another stacking."]}, "run_times": {"this_property": ["r²SCAN+rVV10 single point, 9 runs (9 atoms): from 9 s (81 k-points, spin-polarised, cell with vacuum) to 30 s (1,053 k-points) on 16 vCPUs (AMD EPYC), summing to 2.9 min.", "r²SCAN+rVV10 single point, 2 runs (9 atoms, 81 k-points, cell with vacuum): 18 to 19 s each on 4 vCPUs (AMD EPYC).", "r²SCAN+rVV10 relaxation in a fixed cell, 6 runs (9 atoms, 81 k-points, cell with vacuum): from 7 s (4 steps) to 30 s (spin-polarised, 5 steps) on 16 vCPUs, summing to 97 s.", "r²SCAN+rVV10 single point with band energies (9 atoms, 81 k-points, bands at 50 k-points, cell with vacuum): 16 s on 16 vCPUs (AMD EPYC).", "Together these used 79 vCPU-minutes."]}}